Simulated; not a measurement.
{"property": "core-level binding energies and their shifts (XPS)", "surface": "chlorinated monoclinic HfO₂(-111), with 2.3 terminal Cl and 6.9 bridging Cl per nm²", "species": "HCOOH (formic acid), adsorbed whole. 1 of its O is bonded to 1 Hf of the surface. It donates 1 hydrogen bond.", "structure_from": "r²SCAN+rVV10 in our DFT code relaxed it, after a search with a learned potential. It's the lowest structure found in which the adsorbate stays whole, and its reactions, which may lead lower, weren't searched for. In that functional it lies at -0.51 eV from the clean slab and the free adsorbate.", "series": ["Core levels after adsorption of HCOOH on monoclinic HfO₂(-111), changing how the surface is ended"], "slab": "The slab was cut from the bulk crystal, with 3 trilayers, of which the lowest is held. Some of the top layer's O were each exchanged for two Cl, at places that were sought with the learned potential PET-MAD and ranked in r²SCAN+rVV10. Its back has the same ending, which is held too. Here its cell has 24 Cl, 36 Hf, 62 O, C and 2 H in all, on 1.31 nm², which makes 0.76 of the added species per nm². Its Cl are crowded, as close as about 3 Å, so taking one off also releases strain.", "definition": "A binding energy is the energy that takes one electron out of that atom's core shell, with the other electrons relaxed and the nuclei held, as in the main line of an X-ray photoelectron spectrum (XPS). It counts from the clean face's vacuum level, with the substrate's own lines held where they are on the clean face, as spectra are aligned in practice. A measured spectrum counts from the sample's Fermi level, and so lies several eV lower, so it's the distances between the lines here, the substrate's included, that compare with one. A shift is this line less the other, so that a positive one is a higher binding energy. Its initial-state part is the change in the depth of the shell's Kohn–Sham level without a hole, and its final-state part is the rest, which is negative where the hole is better screened. Satellites, multiplets and vibrations are left out.", "method": "Plane-wave PAW DFT in VASP 6.6.1, in r²SCAN, HSE06 and PBEsol, all on that one structure, with a cutoff of 450 eV, real-space projectors, Gaussian smearing of 0.05 eV, the Γ point, and the Coulomb kernel cut off across the vacuum. The PAW files are Cl_GW, Hf_sv_GW, O, C and H. Each energy is the difference of two self-consistent total energies, with and without the hole (ΔSCF). The hole is spherical and has no spin, and the rest of the core is frozen. The runs have no spin. The electron leaves the slab. Our own classical correction turns the thin slab, with a hole in every cell, into a thick solid with one hole. It treats the hole as a charge in a layered dielectric (after Komsa and Pasquarello, Phys. Rev. Lett. 110, 095505, 2013), whose permittivity is the slab's own answer to a field in r²SCAN. With a hole the bands' fillings are held, with few or no empty bands, so VASP's warnings of too few bands and of their order are expected. The energy is minimised until a step gains under 3 meV, or for at most 16 steps (twice, if those still gain over 30), in PBEsol from the ground state's orbitals, and then in each other functional from the last one's. That aims at the state which grows out of the ground state, though where the hole pulls an empty level down, electrons can drift into it. Charges are Bader's, from critic2, and count the hole's own. They're only a rough guide to a shift, since a hole makes its atom's basin swell, and the border between two atoms of one element moves easily. So a species' gain of Bader electrons overstates what the hole draws from the slab, most of all where its atom is bonded to the surface. A bond here is a distance within about 0.4 Å of the sum of two covalent radii.", "scale": "The calculation gives only differences, so each functional is made to match one measured line of each element, which no shift depends on: O 1s at 539.9 eV in H2O gas (as given by Ozaki et al., 2016); C 1s at 290.84 eV in CH4 gas (as given by Wang and Chong, 2025); Hf 4f7/2 at 14.2 eV from the Fermi level in hafnium (as given by the X-Ray Data Booklet), with HSE06 made to match r²SCAN on HfCl4 gas instead. ", "known_errors": "Our lab check was on OH, water and small molecules on oxides, half of them on TiO₂. r²SCAN missed 14 measured shifts between two lines of one element in one sample by 0.30 eV on average, or 11% of their mean size (HSE06 by 0.31 eV and PBEsol by 0.29 eV), and by 1.1 at most, and had the right sign in 14 of the 14 of 0.2 eV or more. It missed 4 distances between lines of unlike elements by 0.34 eV on average, or 0.16% (HSE06 by 0.26 eV and PBEsol by 0.53 eV), and by 0.5 at most. That met our own marks. It had no case like this one, with such a species on this sort of substrate, so these values' errors may be larger. A transition metal's own line in a compound is less sure: r²SCAN missed 6 measured shifts of Ti, Cr, Fe and Co between gases by 0.45 eV on average, or 18% (HSE06 by 0.30 eV). The scale of Hf is set in a metallic crystal, and carries over to other materials less well. On such scales r²SCAN's binding energies of gases were off from measurements by -0.1 to +0.1 eV for Sn, -1.2 to -0.3 eV for Ti, -1.1 to -0.3 eV for Cr, +0.3 to +0.4 eV for Fe and +0.2 to +0.9 eV for Co (at most 0.3%), and no other element was tested. A distance between such a line and another element's has that error too, and shifts between like compounds should be surer. On the molecules by which we chose the PAW files, r²SCAN's shifts differed on average from those of all-electron PySCF, whose whole core relaxes, by 0.03 eV for O (2%; 8 molecules; 0.05 eV in the final-state part alone), 0.05 eV for C (1%; 10 molecules; 0.03 eV in the final-state part alone) and 0.04 eV for Hf (2%; 3 molecules; 0.25 eV in the final-state part alone). In tests on a few insulators and semiconductors, a line moved by 0.03 eV on average and 0.16 at most with the holes twice as far apart, at the same coverage (21 holes, in PBEsol); by 0.03 eV on average and 0.10 at most with a thicker slab (9 holes, in PBEsol); by 0.01 eV on average and 0.08 at most with a finer k-mesh (15 holes, in PBEsol); by 0.03 eV on average and 0.13 at most with a cutoff of 600 eV and exact projectors (9 holes, in r²SCAN). Between our thin slabs of one compound, the distance of the substrate's own lines from each other varies by up to about 0.4 eV (0.7 in SrTiO₃). No shift of a surface species from a free molecule was checked against measurements, and such a one also has the error of the face's vacuum level. The lines are for this coverage, and include the field of the species in the other cells. In three PBEsol tests outside metals, a quarter of the coverage moved a line by 0.14 to 0.37 eV, or 14 to 27% of the species' change to the vacuum level. A line also depends on its structure: bonds 0.02 Å shorter moved one molecule's Hf 4f by 0.22 eV.", "substrate": {"about": "Its own lines are of a hole on one atom near the clean slab's middle, which is only 6 Å under its outermost atoms, moved by their initial-state shifts to the mean of that element's atoms there.", "binding_energy_eV": {"Hf 4f7/2": {"r²SCAN": 23.14, "HSE06": 23.13, "PBEsol": 22.65}, "O 1s": {"r²SCAN": 537.05, "HSE06": 537.04, "PBEsol": 537.06}}, "standard_deviation_of_those_atoms'_levels_in_r²SCAN_eV": {"Hf": 0.06, "O": 0.36}, "electronic_permittivity_in_the_slab's_middle_in_r²SCAN": 4.6, "change_of_the_vacuum_level_from_the_clean_face's_in_r²SCAN_eV": -0.52}, "lines": [{"line": "O 1s", "atom": "O1", "which_is": "O in HCOOH, bonded to C, and to Hf of the surface", "atoms_like_it_with_itself": 1, "bond_lengths_ang": {"C": [1.22], "surface Hf": [2.32]}, "height_over_the_clean_face's_outermost_heavy_atom_ang": 0.4, "binding_energy_eV": {"r²SCAN": 538.96, "HSE06": 538.96, "PBEsol": 538.95}, "shifts": [{"from": "the substrate's own line", "eV": {"r²SCAN": 1.91, "HSE06": 1.91, "PBEsol": 1.89}, "initial-state_part_in_r²SCAN_eV": 0.66, "final-state_part_in_r²SCAN_eV": 1.25}, {"from": "free HCOOH's O bonded to C", "eV": {"r²SCAN": 0.08, "HSE06": 0.08, "PBEsol": -0.01}, "initial-state_part_in_r²SCAN_eV": 2.03, "final-state_part_in_r²SCAN_eV": -1.95}], "in_r²SCAN": {"bader_charge_without_and_with_the_hole_e": [-1.24, -0.72], "species'_gain_of_bader_electrons_with_the_hole": 0.17, "correction_for_the_hole's_images_already_included_eV": 2.82}}, {"line": "C 1s", "atom": "C2", "which_is": "C in HCOOH, bonded to H and 2 O", "atoms_like_it_with_itself": 1, "bond_lengths_ang": {"H": [1.09], "O": [1.22, 1.29]}, "height_over_the_clean_face's_outermost_heavy_atom_ang": 1.5, "doubt": "Its energy was slow to settle, probably as electrons drifted into a level that the hole pulls down. So every functional's value may include some or all of that transfer, and a measured line may be split, or lie higher. ", "binding_energy_eV": {"r²SCAN": 295.36, "HSE06": 295.7, "PBEsol": 295.07}, "shifts": [{"from": "free HCOOH's C bonded to H and 2 O", "eV": {"r²SCAN": -0.37, "HSE06": -0.21, "PBEsol": -0.51}, "initial-state_part_in_r²SCAN_eV": 1.81, "final-state_part_in_r²SCAN_eV": -2.18}], "in_r²SCAN": {"bader_charge_without_and_with_the_hole_e": [1.68, 0.54], "species'_gain_of_bader_electrons_with_the_hole": 0.34, "correction_for_the_hole's_images_already_included_eV": 2.83}}, {"line": "O 1s", "atom": "O3", "which_is": "O in HCOOH, bonded to H and C", "atoms_like_it_with_itself": 1, "bond_lengths_ang": {"H": [1.0], "C": [1.29]}, "hydrogen_bonds": ["donated to Cl, 2.06 Å from the H"], "height_over_the_clean_face's_outermost_heavy_atom_ang": 1.9, "binding_energy_eV": {"r²SCAN": 540.16, "HSE06": 540.19, "PBEsol": 540.03}, "shifts": [{"from": "the substrate's own line", "eV": {"r²SCAN": 3.11, "HSE06": 3.14, "PBEsol": 2.97}, "initial-state_part_in_r²SCAN_eV": 1.53, "final-state_part_in_r²SCAN_eV": 1.58}, {"from": "free HCOOH's O bonded to H and C", "eV": {"r²SCAN": -0.6, "HSE06": -0.56, "PBEsol": -0.73}, "initial-state_part_in_r²SCAN_eV": 1.29, "final-state_part_in_r²SCAN_eV": -1.89}], "in_r²SCAN": {"bader_charge_without_and_with_the_hole_e": [-1.21, -0.72], "species'_gain_of_bader_electrons_with_the_hole": 0.21, "correction_for_the_hole's_images_already_included_eV": 2.9}}, {"line": "Hf 4f7/2", "atom": "Hf4", "which_is": "surface Hf bonded to 4 O and 3 Cl, and to O of the species", "atoms_like_it_with_itself": 1, "bond_lengths_ang": {"O": [2.01, 2.01, 2.1, 2.31], "Cl": [2.63, 2.67, 2.68], "species O": [2.32]}, "height_over_the_clean_face's_outermost_heavy_atom_ang": -1.9, "binding_energy_eV": {"r²SCAN": 23.53, "HSE06": 23.55, "PBEsol": 23.01}, "shifts": [{"from": "the substrate's own line", "eV": {"r²SCAN": 0.39, "HSE06": 0.42, "PBEsol": 0.36}, "initial-state_part_in_r²SCAN_eV": 0.41, "final-state_part_in_r²SCAN_eV": -0.02}], "in_r²SCAN": {"bader_charge_without_and_with_the_hole_e": [2.61, 2.7], "correction_for_the_hole's_images_already_included_eV": 2.51}}], "agreement_of_the_functionals": {"shifts_whose_sign_they_agree_on": 5, "shifts_whose_sign_they_disagree_on": 0, "other_shifts_within_0.1_eV_of_zero_in_one_or_more": 1, "their_mean_span": "0.14 eV, or 13% of the shifts' mean size"}, "clean_face's_top_atoms'_binding_energies_in_r²SCAN_eV": ["Hf bonded to 4 O and 3 Cl, 2.1 Å deep: 23.29", "O bonded to 3 Hf, 2.8 Å deep: 536.71", "Hf bonded to 5 O and 2 Cl, 2.3 Å deep: 22.78", "Hf bonded to 6 O and Cl, 2.9 Å deep: 23.36", "O bonded to 4 Hf, 3.1 Å deep: 537.03"], "structure": {"about": "In Å, with z along the outward normal. The atoms with lines are numbered, and the rest of the species and the slab's nearest atoms follow.", "cell_ang": [[11.87, 0.0, 0.0], [-4.945, 11.033, 0.0], [0.0, 0.0, 24.0]], "atoms": ["O1 0.00 0.00 0.00", "C2 -0.10 -0.38 1.16", "O3 -0.38 -1.58 1.56", "Hf4 -0.07 -0.44 -2.27", "H -0.56 -2.23 0.82", "H 0.05 0.31 1.99", "O -0.90 -2.23 -2.64", "O -0.83 1.41 -2.49", "Cl -1.10 -3.89 -0.26", "O 1.11 -0.99 -3.91", "O -1.72 -0.29 -3.88", "Cl 1.85 -1.74 -1.04", "Cl -2.40 -0.54 -0.97", "Cl 1.79 1.31 -1.46", "Hf -2.87 -1.82 -3.13", "Hf -2.76 1.47 -3.22", "Cl -0.45 3.45 -0.35", "Hf 2.83 -2.17 -3.28"]}, "run_times": ["the ground state of a slab in VASP, in PBEsol and then r²SCAN and then HSE06, with its answer to a field (125 atoms): 4,485 s on 16 vCPUs (AMD EPYC).", "a core hole of a slab in VASP, in PBEsol and then r²SCAN and then HSE06, 4 runs (125 atoms): 2,277 to 3,235 s each on 16 vCPUs (AMD EPYC, Intel Xeon)."]}